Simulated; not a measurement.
{"formula": "Na6MnO4", "space_group": "P6_3mc", "property": "orbital make-up of the electronic states", "method": {"name": "r²SCAN+U (U = 1.7 eV on Mn), with Löwdin's projections of the states", "program": "our DFT code", "known_error": "In our tests on eleven compounds of Cr to Ni, VASP's U, which acts on other orbitals than our DFT code's, gave the d states 1 to 9 points more of the valence edge, in one made the lowest empty state another band's, and moved the d states' centre up by up to 0.4 eV and the anion's p down by up to 0.6 in the five where those were compared, while another choice of orbitals often changes a share by 10 to 60% of itself."}, "notes": ["Our DFT code projects the states on free atoms' orbitals, made orthogonal by Löwdin's method, and our own script averages over energy, so counts and shares are approximate.", "A shell's centre is the mean energy of the middle 80% of its filled states, over all its element's atoms, and its marks are the means around their 10% and 90% points. Its count includes its share of the bonds, so a formally empty shell has one too.", "What a shell has below the lowest energy that is counted, as in the 2s bands of N, O and F, is left out, so its count can be short.", "Energies are from the valence-band top, and states are counted down to −12 eV. A shell may have gaps between its marks, so its centre is a mean and needn't be a level. Weight in a distant band can pull a mark far out, and the centre too.", "The U lowers the filled states of the shell that it acts on and raises the empty ones, so these figures depend on its size.", "The shares of the highest filled and the lowest empty state are means over any states that are degenerate with them. Those within 0.3 eV can differ, since a flatter band nearby can outweigh that state.", "The remaining notes are on the crystal's structure and ground state.", "In our tests on oxides of divalent Mn or Ni, the gap in r²SCAN with a U was mostly too narrow, by up to 1.8 eV.", "r²SCAN+U can choose the wrong magnetic order, or give one to a crystal that really has none."], "caution": "Some of these results are doubtful; see the notes after them.", "values": {"filled_shells": {"Mn 3d": {"electrons_per_atom": 5.3, "centre_eV": -2.34, "lower_mark_eV": -3.9, "upper_mark_eV": -0.1}, "O 2p": {"electrons_per_atom": 5.4, "centre_eV": -2.34, "lower_mark_eV": -3.6, "upper_mark_eV": -0.9}}, "shares_within_0.3_eV_of_the_valence_band_top_percent": {"O 2p": 52, "Mn 3d": 42, "the rest": 6}, "shares_within_0.3_eV_of_the_conduction_band_bottom_percent": {"O 2p": 7, "Mn 3d": 1, "the rest": 91}, "shares_of_the_highest_filled_state_percent": {"O 2p": 58, "Mn 3d": 39, "the rest": 3}, "shares_of_the_lowest_empty_state_percent": {"O 2p": 1, "the rest": 99}, "other_spins_edge_below_the_valence_band_top_eV": 1.52, "other_spins_edge_above_the_conduction_band_bottom_eV": 0.3, "top_and_bottom_have_opposite_spins": false}, "structure": {"cell": {"a": 7.636, "c": 5.867}, "sites": [["Na", "6c", 0.1401, 0.8599, 0], ["Na", "6c", 0.4616, 0.5384, 0.3316], ["Mn", "2b", "1/3", "2/3", 0.7262], ["O", "2b", "1/3", "2/3", 0.0697], ["O", "6c", 0.1869, 0.8131, 0.6088]], "relaxed_in": "r²SCAN+U (U = 1.7 eV on Mn)", "starting_structure": "a calculated one from the Materials Project"}, "ground_state": {"method": "r²SCAN+U", "program": "our DFT code", "energy_above_hull_meV_per_atom": 14, "magnetic_order": "ferromagnetic", "kind_of_order_is_decided_in_this_method": false}, "notes_on_the_results": {"notes": ["The rest of the states lies in shells that aren't named, such as most elements' outer s, or in no orbital, as between the atoms. At the conduction-band bottom it is so large that the named shells are a poor description. Most metals' empty p shells aren't projected on, so their neighbours' counts and shares take in part of that weight.", "The remaining notes are on the crystal's structure and ground state.", "The magnetic order is undecided, since the lowest states are too close to rank with confidence.", "The gap depends on the order: in r²SCAN+U and on the same k-points, another state, with opposed spins and no net moment, has a gap that is 0.14 eV wider."]}, "run_times": {"this_property": ["Our DFT code, r²SCAN+U single point with density of states (22 atoms, 80 k-points, 810-point k-mesh for the density of states, spin-polarised): 61 s on 16 vCPUs (AMD EPYC)."]}}